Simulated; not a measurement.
{"material": "Fm-3m ScSb(100) on Fm-3m YSe(100)", "family": "joints between two conductors", "design": {"substrate": "YSe", "film": "ScSb", "fit": 1}, "method": "One abrupt interface between two stoichiometric slabs in vacuum, at 0 K, with the film strained to the substrate. Indices are on the axes of each space group's standard setting. Each crystal was relaxed beforehand in r²SCAN+rVV10 in VASP. The learned potential PET-MAD ranked its faces and endings, and with D3 chose the arrangement, and but for magnetic metals and some other magnets set the film's thinning and inner displacements and each slab's far face, which DFT holds as they are. r²SCAN+rVV10 in our DFT code (PAW, 480 eV, dipole correction) relaxed up to 6 Å on each side of the interface, and the same atoms of each slab alone, for up to three pairs of endings. The values are those of the pair with the highest work of separation less the cost of its two cuts, which is the potential's less what the bare slabs gain in DFT.", "check_against_measurements": {"summary": "The works were compared with published values for 30 pairs. The 6 pairs of solid elements, whose values rest on estimated surface energies, were 0.27 J/m² off (root mean square), but the 24 of a metal on a carbide, nitride or boride, mostly measured as liquid drops and then raised by 28% (the median by which the solid metals' calculated surface energies exceed their liquids' measured surface tensions), were 1.3 J/m² too high on average, and their differences hardly beat predicting none (1.15 against 1.26 J/m²). The work functions of 41 faces, nearly all of elements, were 0.31 eV off, and 0.11 eV too low on average. Works between other compounds, and the distance, are unchecked. About a fifth of the library was added after this comparison: most of its magnets, ordered alloys and semimetals, every crystal of over 24 atoms, and those with Pr, Nd or a noble gas.", "properties": {"work of separation": {"bar": "missed, with an error in a change of 1.18 J/m², against a bar of 0.45 and 1.44 for predicting no change", "least_change_taken_as_resolved": "1.45 J/m²"}, "contact potential": {"bar": "missed, with an error in a change of 0.41 eV, against a bar of 0.30 and 0.82 for predicting no change", "least_change_taken_as_resolved": "0.45 eV"}}}, "warnings": ["Nothing tests how far the two crystals would react in time, or whether this interface could be grown. Other faces, endings or oxygen contents can give very different values."], "substrate": {"formula": "YSe", "space_group": "Fm-3m", "lattice_lengths_A": [5.742, 5.742, 5.742], "face": "(100)", "cells_in_the_ending": 1, "outer_planes_before_relaxing": "YSe, YSe at 2.9 Å", "on_the_relaxed_bare_face": "each element's outermost atom lies at a depth of 0.0 Å for Se and 0.4 Å for Y", "bare_work_function_eV": 2.65}, "film": {"formula": "ScSb", "space_group": "Fm-3m", "lattice_lengths_A": [5.872, 5.872, 5.872], "face": "(100)", "cells_in_the_ending": 1, "outer_planes_before_relaxing": "ScSb, ScSb at 2.9 Å", "on_the_relaxed_bare_face": "each element's outermost atom lies at a depth of 0.0 Å for Sb and 0.3 Å for Sc", "note": "The lattice lengths are the unstrained crystal's, and the bare levels the strained film's.", "bare_work_function_eV": 4.34}, "fit": "1 cell of ScSb(100) on 1 of YSe(100), with [01-1] along [011], in 16.5 Å² and 18 atoms; the film is strained by −2.2% and −2.2% in the plane and +1.0% along its normal", "values": {"work_of_separation_J_per_m2": 1.43, "shortest_distance_across_A": 2.85, "contact_potential_eV": 1.69}, "standard_errors": {}, "definitions": {"work_of_separation_J_per_m2": "The energy to part the interface into two relaxed slabs, with the film still strained.", "shortest_distance_across_A": "The shortest distance between an atom of the substrate and one of the film.", "contact_potential_eV": "The film's work function less the substrate's, on the bare faces that join."}, "search": ["the learned potential PET-MAD, with D3's dispersion, relaxed 32 placings, and has a work of separation of 1.45 J/m² for this one", "YSe ends, before relaxing and in one cell of its face, in YSe, YSe at 2.9 Å", "ScSb ends, before relaxing and in one cell of its face, in ScSb, ScSb at 2.9 Å"], "other_endings": [], "bonding": "shortest distance across 2.85 Å (Sc–Se, the film's atom first); contacts within 1.17 times their covalent radii and 0.7 Å of both atoms' shortest: Sc–Se 6.1 per nm² at 2.85 Å, Sb–Y 6.1 per nm² at 3.02 Å", "structure": {"cell_A": [[4.06, 0.0, 0.0], [0.0, 4.06, 0.0], [0.0, 0.0, 38.4]], "symbols": "Y Se Y Se Y Se Y Se Y Se Sc Sb Sc Sb Sc Sb Sc Sb", "substrate_atoms": 10, "positions_from_the_learned_potential_A": [[4.06, 4.06, 7.78], [2.03, 2.03, 7.38], [2.03, 2.02, 10.36], [4.06, 4.06, 10.5], [0.0, 0.0, 13.3], [2.03, 2.03, 13.3], [2.06, 2.04, 16.17], [0.03, 0.01, 16.16], [0.04, 0.02, 19.02], [2.07, 2.05, 19.06], [0.05, 0.02, 30.67], [2.08, 2.05, 31.02], [2.08, 2.05, 27.93], [0.05, 0.02, 27.83], [0.05, 0.02, 24.92], [2.08, 2.05, 24.92], [2.07, 2.05, 21.97], [0.04, 0.02, 22.0]], "relaxed_positions_A": [[4.06, 4.06, 7.78], [2.03, 2.03, 7.38], [2.03, 2.02, 10.36], [4.06, 4.06, 10.5], [0.0, 0.0, 13.3], [2.03, 2.03, 13.3], [2.05, 2.04, 16.18], [0.02, 0.01, 16.14], [0.02, 0.01, 18.96], [2.05, 2.04, 19.09], [0.03, 0.02, 30.67], [2.07, 2.05, 31.02], [2.07, 2.04, 27.93], [0.04, 0.01, 27.83], [0.04, 0.01, 24.92], [2.07, 2.04, 24.92], [2.06, 2.04, 21.94], [0.03, 0.01, 21.99]], "largest_force_eV_per_A": 0.019}, "run_times": ["structure search with the learned potential PET-MAD and D3 (18 atoms): 68 s on 16 vCPUs (AMD EPYC).", "r²SCAN+rVV10 relaxation of a slab in our DFT code, 3 runs (8 to 18 atoms): 13 to 38 s each on 16 vCPUs (AMD EPYC).", "r²SCAN+rVV10 single point of a slab in our DFT code, 3 runs (8 to 18 atoms): 15 to 31 s each on 16 vCPUs (AMD EPYC, Intel Xeon)."]}